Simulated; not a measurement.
{"formula": "Ba2Pd2Ag15", "space_group": "R-3m", "property": "relaxed structure and formation energy", "method": {"name": "r²SCAN", "program": "dft", "known_error": "On alloys and other crystals with few anions or none in our tests, it missed measured formation enthalpies by 0.05 eV per atom and volumes by 1.5% on average. Its competing phases and elements may have used any of our builds. Put on one zero, their energies agreed within 0.13 meV per atom in nine of ten, but about one magnetic run in fifty ended in another state."}, "notes": ["A learned potential took the relaxation's first steps, and DFT finished it. No distortion of lower symmetry was looked for, except any that an order of spins or orbitals brings, so the crystal may be unstable against one.", "The hull is built from a list of measured and predicted phases of these elements, in the same method. Most of those were relaxed by a learned potential and then loosely by DFT, which in a few left the potential's cell as it was.", "In our tests the cohesive energies of 22 transition metals missed by 0.4 eV per atom on average, and a compound carries its elements' errors in proportion.", "The states at the Fermi level are averaged over about 0.1 eV.", "A label such as Ag1 counts that element's sites, in the structure's order.", "The formation energy is relative to bcc Ba, fcc Pd (ferromagnetic in r²SCAN, unlike the real metal; the moments lower that metal by about 10 meV per Pd atom) and fcc Ag.", "Our list of phases has no other structure of this formula, so none was compared."], "values": {"formation_energy_eV_per_atom": -0.125, "energy_above_hull_meV_per_atom": 44, "cohesive_energy_eV_per_atom": 3.04, "band_gap_eV": 0.0, "states_at_fermi_level_per_eV_per_atom": 0.31, "unenhanced_sommerfeld_coefficient_mJ_per_K2_per_mol_of_atoms": 0.74, "density_g_per_cm3": 9.1, "volume_Å3_per_atom": 20.22, "magnetic_order": "none", "dimensions_of_bonding": 3, "is_polar": false, "nearest_neighbours_Å": {"Ag–Ag": 2.75, "Pd–Pd": 2.75, "Ba–Pd": 3.3}, "neighbours": {"Ba": "1 Pd at 3.30 Å and 18 Ag at 3.49 to 3.80 Å", "Pd": "1 Pd at 2.75 Å, 12 Ag (3 at 2.97, 3 at 3.01 and 6 at 3.12 Å) and 1 Ba at 3.30 Å", "Ag1": "8 Ag (4 at 2.75 and 4 at 2.80 Å), 2 Pd at 2.97 Å and 2 Ba at 3.65 Å [icosahedron]", "Ag2": "8 Ag at 2.75 to 2.99 Å, 2 Pd at 3.12 Å and 2 Ba at 3.49 Å [distorted icosahedron]", "Ag3": "8 Ag at 2.80 to 2.99 Å, 1 Pd at 3.01 Å and 3 Ba (1 at 3.52, 1 at 3.57 and 1 at 3.80 Å)"}, "lowest_mixture_of_other_formulas": [{"formula": "BaAg13", "space_group": "Fm-3c", "share_of_atoms": 0.59, "formation_energy_eV_per_atom": -0.075, "structure_is_by_analogy": true}, {"formula": "Ba3Pd5Ag10", "space_group": "Amm2", "share_of_atoms": 0.379, "formation_energy_eV_per_atom": -0.33, "structure_is_from": "our own calculations"}, {"formula": "Ag", "share_of_atoms": 0.032}], "energy_above_that_mixture_meV_per_atom": 44}, "structure": {"cell": {"a": 9.737, "c": 14.035}, "sites": [["Ba", "6c", 0, 0, 0.333], ["Pd", "6c", 0, 0, 0.098], ["Ag", "9d", 0.5, 0, 0.5], ["Ag", "18f", 0.2881, 0, 0], ["Ag", "18h", 0.1652, 0.8348, 0.1796]], "relaxed_in": "r²SCAN", "before_relaxation": {"source": "a calculated one from the Alexandria database", "space_group": "R-3m", "cell": {"a": 9.837, "c": 14.27}, "sites": [["Ba", "6c", 0, 0, 0.3324], ["Pd", "6c", 0, 0, 0.0975], ["Ag", "9d", 0.5, 0, 0.5], ["Ag", "18f", 0.2888, 0, 0], ["Ag", "18h", 0.1651, 0.8349, 0.1801]]}}, "notes_on_the_results": {"notes": ["No lower state came from starting with parallel spins."]}, "run_times": {"relaxation_and_ground_state": ["The learned potential PET-MAD, first guess at the structure, which DFT may not use (19 atoms): 9 s on 4 vCPUs (AMD EPYC).", "r²SCAN single point, 2 runs (19 atoms): 31 s (32 k-points, spin-polarised) and 41 s (108 k-points, light settings) on 4 vCPUs (Intel Xeon).", "r²SCAN single point, 3 runs (19 atoms): from 6 s to 17 s (both of those: 108 k-points, spin-polarised, light settings) on 16 vCPUs, summing to 32 s.", "r²SCAN relaxation (19 atoms, 108 k-points, 4 steps): 20 s on 16 vCPUs (Intel Xeon).", "r²SCAN single point with band energies (19 atoms, 112 k-points, bands at 101 k-points): 43 s on 16 vCPUs (Intel Xeon).", "Together these used 31 vCPU-minutes."]}}